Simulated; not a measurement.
{"formula": "Sr2Mg3Zn4Al", "space_group": "P-4m2", "property": "relaxed structure and formation energy", "method": {"name": "r²SCAN", "program": "dft", "known_error": "On alloys and other crystals with few anions or none in our tests, it missed measured formation enthalpies by 0.05 eV per atom and volumes by 1.5% on average. Its competing phases and elements may have used any of our builds. Put on one zero, their energies agreed within 0.13 meV per atom in nine of ten, but about one magnetic run in fifty ended in another state."}, "notes": ["The hull is built from a list of measured and predicted phases of these elements, in the same method. Most of those were relaxed by a learned potential and then loosely by DFT, which in a few left the potential's cell as it was.", "The states at the Fermi level are averaged over about 0.1 eV.", "A label such as Mg1 counts that element's sites, in the structure's order.", "Our list of phases has no other structure of this formula, so none was compared."], "values": {"formation_energy_eV_per_atom": -0.142, "energy_above_hull_meV_per_atom": 73, "cohesive_energy_eV_per_atom": 1.96, "band_gap_eV": 0.0, "states_at_fermi_level_per_eV_per_atom": 0.52, "unenhanced_sommerfeld_coefficient_mJ_per_K2_per_mol_of_atoms": 1.23, "density_g_per_cm3": 3.84, "volume_Å3_per_atom": 23.21, "magnetic_order": "none", "dimensions_of_bonding": 3, "is_polar": false, "nearest_neighbours_Å": {"Mg–Zn": 2.69, "Zn–Al": 2.69, "Sr–Zn": 3.49}, "neighbours": {"Sr": "8 Zn (4 at 3.49 and 4 at 3.62 Å), 6 Mg (4 at 3.50 and 2 at 3.59 Å) and 2 Al at 3.59 Å", "Mg1": "4 Zn at 2.69 Å, 4 Al at 3.22 Å and 4 Sr at 3.59 Å [distorted cuboctahedron]", "Mg2": "5 Zn (4 at 2.70 and 1 at 2.73 Å) and 4 Sr at 3.50 Å", "Zn1 and Zn2": "4 Mg at 2.70 Å, 4 Zn at 3.22 Å and 4 Sr at 3.62 Å [distorted cuboctahedron]", "Zn3": "3 Mg (2 at 2.69 and 1 at 2.73 Å), 2 Al at 2.69 Å and 4 Sr at 3.49 Å", "Al": "4 Zn at 2.69 Å, 4 Mg at 3.22 Å and 4 Sr at 3.59 Å [distorted cuboctahedron]"}, "lowest_mixture_of_other_formulas": [{"formula": "SrMg2Zn2", "space_group": "I4/mmm", "share_of_atoms": 0.75, "formation_energy_eV_per_atom": -0.178, "structure_is_from": "OQMD"}, {"formula": "SrZn2Al2", "space_group": "I4/mmm", "share_of_atoms": 0.25, "formation_energy_eV_per_atom": -0.329, "structure_is_by_analogy": true}], "energy_above_that_mixture_meV_per_atom": 73}, "structure": {"cell": {"a": 4.553, "c": 11.196}, "sites": [["Sr", "2g", 0, 0.5, 0.2482], ["Mg", "1a", 0, 0, 0], ["Mg", "2g", 0, 0.5, 0.6292], ["Zn", "1c", 0.5, 0.5, 0.5], ["Zn", "1d", 0, 0, 0.5], ["Zn", "2g", 0, 0.5, 0.8728], ["Al", "1b", 0.5, 0.5, 0]], "relaxed_in": "r²SCAN", "before_relaxation": {"source": "a calculated one from the Alexandria database", "space_group": "P-4m2", "cell": {"a": 4.465, "c": 11.88}, "sites": [["Sr", "2g", 0, 0.5, 0.2426], ["Mg", "1a", 0, 0, 0], ["Mg", "2g", 0, 0.5, 0.6366], ["Zn", "1c", 0.5, 0.5, 0.5], ["Zn", "1d", 0, 0, 0.5], ["Zn", "2g", 0, 0.5, 0.8684], ["Al", "1b", 0.5, 0.5, 0]]}}, "notes_on_the_results": {"notes": ["DFT reaches this structure both by itself and after a learned potential has taken the relaxation's first steps. No distortion of lower symmetry was looked for, except any that an order of spins or orbitals brings, so the crystal may be unstable against one.", "The formation energy is relative to fcc Sr (ferromagnetic in r²SCAN, unlike the real metal; the moments lower that metal by about 8 meV per Sr atom), hcp Mg, hcp Zn and fcc Al.", "No lower state came from starting with parallel spins."]}, "run_times": {"relaxation_and_ground_state": ["The learned potential PET-MAD, first guess at the structure, which DFT may not use (10 atoms): 17 s on 4 vCPUs (AMD EPYC).", "r²SCAN single point, 6 runs (10 atoms): from 8 s (128 k-points, light settings) to 23 s (75 k-points, spin-polarised) on 4 vCPUs (AMD EPYC), summing to 97 s.", "r²SCAN relaxation, 2 runs (10 atoms): 13 s (192 k-points, 5 steps) and 17 s (196 k-points, 9 steps) on 16 vCPUs (AMD EPYC).", "r²SCAN relaxation (10 atoms, 72 k-points, 4 steps): 17 s on 4 vCPUs (AMD EPYC).", "r²SCAN single point with band energies (10 atoms, 196 k-points, bands at 111 k-points): 13 s on 16 vCPUs (AMD EPYC).", "Together these used 20 vCPU-minutes."]}}